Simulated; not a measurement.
{"formula": "Co3Al3Si4", "space_group": "Im-3m", "property": "orbital make-up of the electronic states", "method": {"name": "r²SCAN, with Löwdin's projections of the states", "program": "our DFT code", "known_error": "In our tests on 61 crystals, our DFT code and VASP agreed within 0.05 eV on a centre and 1 point on a share nine times in ten, but another choice of orbitals often changes a share by 10 to 60% of itself, and typically moves a centre by 0.1 eV, or by 0.3 for an early metal's d and 0.7 for a metal's p."}, "notes": ["Our DFT code projects the states on free atoms' orbitals, made orthogonal by Löwdin's method, and our own script averages over energy, so counts and shares are approximate.", "A shell's centre is the mean energy of the middle 80% of its filled states, over all its element's atoms, and its marks are the means around their 10% and 90% points. Its count includes its share of the bonds, so a formally empty shell has one too.", "Energies are from the Fermi level, and states are counted down to −12 eV, or −17 for Al 3p and Si 3p. A shell may have gaps between its marks, so its centre is a mean and needn't be a level. Weight in a distant band can pull a mark far out, and the centre too.", "Densities of states are of both spins, and are converged to about 5%, except beside narrow peaks and in dips. Those at the Fermi level are averaged over about 0.1 eV, so beside a steep edge they take in its tail.", "The rest of the states lies in shells that aren't named, such as most elements' outer s, or in no orbital, as between the atoms. Most metals' empty p shells aren't projected on, so their neighbours' counts and shares take in part of that weight.", "The remaining notes are on the crystal's structure and ground state.", "r²SCAN puts the magnetic metals Cr, Fe and Co too low in energy beside many of their compounds, so one that has been made can seem unstable, most of all where that element is among its competing phases."], "structure": {"cell": {"a": 8.037}, "sites": [["Co", "12e", 0.3349, 0, 0], ["Al", "12d", 0.25, 0, 0.5], ["Si", "16f", 0.1608, 0.1608, 0.1608]], "relaxed_in": "r²SCAN", "starting_structure": "a calculated one from the Materials Project"}, "values": {"filled_shells": {"Co 3d": {"electrons_per_atom": 8.1, "centre_eV": -2.27, "lower_mark_eV": -4.3, "upper_mark_eV": -1.1}, "Al 3p": {"electrons_per_atom": 2.0, "centre_eV": -4.5, "lower_mark_eV": -10.0, "upper_mark_eV": -1.1}, "Si 3p": {"electrons_per_atom": 2.7, "centre_eV": -4.68, "lower_mark_eV": -9.4, "upper_mark_eV": -1.3}}, "states_at_the_fermi_level_per_eV_per_atom": 0.27, "mean_states_per_eV_per_atom_in_ranges_from_the_fermi_level": {"−1.5 to 0 eV": 0.59, "−0.3 to 0 eV": 0.23, "0 to 0.3 eV": 0.32, "0 to 1.5 eV": 0.22}, "shares_at_the_fermi_level_percent": {"Co 3d": 32, "Si 3p": 25, "Al 3p": 21, "the rest": 21}, "states_at_the_fermi_level_per_eV_per_atom_of_its_element": {"Co 3d": 0.29, "Al 3p": 0.19, "Si 3p": 0.17}}, "ground_state": {"method": "r²SCAN", "program": "our DFT code", "energy_above_hull_meV_per_atom": 41, "magnetic_order": "none"}, "notes_on_the_results": {"notes": ["Within 1.5 eV of the Fermi level the density of states, per eV and atom and averaged over about 0.1 eV, is highest (1.52) at −1.35 eV. Within 1.5 eV of the Fermi level it is lowest (0.048) at +1.25 eV."]}, "run_times": {"this_property": ["Our DFT code, r²SCAN single point with density of states (20 atoms, 6×6×6 k-mesh, 12×12×12 k-mesh for the density of states): 17 s on 16 vCPUs (AMD EPYC)."]}}